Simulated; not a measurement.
{"formula": "Y3Ni4B4N3", "space_group": "I4/mmm", "property": "plasma frequency and Fermi velocity", "method": {"name": "r²SCAN", "program": "The DFT code and BoltzTraP2 26.3.1", "known_error": "In our tests on 28 metals, its plasma frequencies missed the measured ones by 13% in the median and were mostly too high, most of all in the magnets Fe and FeSn, at 1.7 and 2.6 times the measured."}, "notes": ["BoltzTraP2 interpolated the bands from 858 irreducible k-points. The sums over the Fermi surface are at 300 K, without spin–orbit coupling. The plasma frequency is Drude's, unscreened. All electrons are taken to have one mean free path λ, which isn't calculated. Correlations that make electrons heavier are left out."], "values": {"plasma_frequency_eV": 4.22, "rms_fermi_velocity_1e5_m_per_s": 4.52, "resistivity_times_mean_free_path_1e-16_ohm_m2": 13.1, "lowest_plasma_frequency_eV": 3.87, "highest_plasma_frequency_eV": 4.38, "resistivity_times_mean_free_path_along_best_axis_1e-16_ohm_m2": 12.2, "resistivity_times_mean_free_path_along_worst_axis_1e-16_ohm_m2": 15.7}, "structure": {"cell": {"a": 3.473, "c": 25.451}, "sites": [["Y", "2a", 0, 0, 0], ["Y", "4e", 0, 0, 0.2999], ["Ni", "8g", 0, 0.5, 0.1021], ["B", "4e", 0, 0, 0.1498], ["B", "4e", 0, 0, 0.4431], ["N", "2b", 0, 0, 0.5], ["N", "4e", 0, 0, 0.2073]], "relaxed_in": "r²SCAN", "starting_structure": "a calculated one from the Open Quantum Materials Database"}, "ground_state": {"method": "r²SCAN", "program": "dft", "energy_above_hull_meV_per_atom": 27, "magnetic_order": "none"}, "notes_on_the_results": {"notes": ["The plasma frequency is 4.38 eV in the ab plane and 3.87 along c, with a root mean square of 4.22. On their own k-mesh, these sums have 0.37 states per eV and atom at the Fermi level.", "The resistivity times λ is 12.2 × 10⁻¹⁶ Ω m² in the ab plane and 15.7 along c, with a harmonic mean of 13.1."]}, "run_times": {"this_property": ["r²SCAN single point with band energies (14 atoms, 288 k-points, bands at 63 k-points): 17 s on 4 vCPUs (AMD EPYC).", "r²SCAN single point with band energies, 6 runs (14 atoms, 288 k-points): from 10 s (bands at 132 k-points) to 26 s (bands at 858 k-points) on 16 vCPUs (AMD EPYC), summing to 1.7 min.", "BoltzTraP2, band interpolation and Boltzmann transport, 4 runs (14 atoms, 7 bands): from 4 s (63 irreducible k-points) to 10 s (858 irreducible k-points) on 4 vCPUs (AMD EPYC), summing to 24 s.", "Together these used 30 vCPU-minutes."]}}